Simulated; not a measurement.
{"formula": "GaAlTe2", "space_group": "P-6m2", "property": "Seebeck coefficient against doping and temperature", "of": {"carriers": "electrons"}, "method": {"name": "Boltzmann equation at a constant relaxation time, on HSE06's bands with spin–orbit coupling, as our own script fitted them to its levels and r²SCAN's", "program": "The DFT code and BoltzTraP2 26.3.1", "known_error": "In our tests on 16 doped crystals with gaps under 1 eV in r²SCAN, it missed 66 measured coefficients by 20 μV/K in the median, and nine in ten by under 70. Our checks add no k-points between the lines that a note describes, so a value can occasionally be off by several times what they show, above all where many bands cross near an edge, as in a supercell."}, "notes": ["Each mass is that of one parabolic band with as many electrons and the same conductivity or Seebeck coefficient.", "The values without an axis are for grains of all orientations side by side.", "While one sign of carrier conducts, the coefficient depends on how the relaxation time changes with energy, and not on its length. The second set of values has scattering in proportion to the density of states, which in doped crystals missed measurements by more, nearly always falling short, and sometimes had the wrong sign.", "Doping only moves the Fermi level in the static crystal's bands, which is crude at 10²¹ per cm³. Phonon drag and polarons are left out, and whether the crystal can be so doped or so heated isn't calculated.", "The remaining notes are on the crystal's structure and ground state.", "Without spin–orbit coupling, a narrow gap in r²SCAN+rVV10 of a compound of Sb, Te, Hg or Tl can be too wide as well as too narrow."], "caution": "Some of these results are doubtful; see the notes after them.", "values": {"net_doping_per_cm3": [1e+18, 1e+19, 1e+20, 1e+21], "seebeck_coefficient_microvolt_per_K": {"300 K": [-499, -302, -120, -36], "600 K": [-576, -378, -186, -68], "900 K": [-619, -430, -237, -100]}, "seebeck_coefficient_with_scattering_by_density_of_states_microvolt_per_K": {"300 K": [-463, -267, -91, 9], "600 K": [-540, -342, -153, 0], "900 K": [-558, -384, -190, -21]}, "seebeck_coefficient_by_axis_microvolt_per_K": {"a": {"300 K": [-501, -304, -124, -33], "600 K": [-580, -382, -190, -66], "900 K": [-628, -433, -239, -99]}, "c": {"300 K": [-484, -286, -92, -55], "600 K": [-547, -348, -156, -83], "900 K": [-552, -406, -218, -106]}}, "conductivity_over_relaxation_time_1e18_per_ohm_m_s": {"300 K": [0.066, 0.66, 6.6, 50], "600 K": [0.064, 0.64, 6.2, 49], "900 K": [0.06, 0.59, 5.8, 48]}, "conductivity_over_relaxation_time_by_axis_1e18_per_ohm_m_s": {"a": {"300 K": [0.085, 0.85, 8.6, 68], "600 K": [0.084, 0.84, 8.3, 67], "900 K": [0.08, 0.8, 7.8, 65]}, "c": {"300 K": [0.029, 0.29, 2.6, 16], "600 K": [0.023, 0.23, 2.0, 14], "900 K": [0.02, 0.19, 1.7, 13]}}, "undoped_seebeck_coefficient_microvolt_per_K": {"600 K": 68, "900 K": 26}, "undoped_seebeck_coefficient_with_scattering_by_density_of_states_microvolt_per_K": {"600 K": 598, "900 K": 382}, "undoped_seebeck_coefficient_by_axis_microvolt_per_K": {"a": {"600 K": -536, "900 K": -398}, "c": {"600 K": 802, "900 K": 581}}, "undoped_conductivity_over_relaxation_time_1e18_per_ohm_m_s": {"600 K": 0.00014, "900 K": 0.0086}, "undoped_conductivity_over_relaxation_time_by_axis_1e18_per_ohm_m_s": {"a": {"600 K": 0.00012, "900 K": 0.0073}, "c": {"600 K": 0.00019, "900 K": 0.011}}, "undoped_carriers_of_each_sign_per_cm3": {"600 K": 1000000000000000.0, "900 K": 6.6e+16}, "fermi_level_above_the_conduction_band_bottom_eV": {"300 K": [-0.09, -0.03, 0.06, 0.35], "600 K": [-0.23, -0.1, 0.04, 0.33], "900 K": [-0.38, -0.2, -0.01, 0.31]}, "conductivity_mass_in_electron_masses": {"300 K": [0.43, 0.42, 0.43, 0.56], "600 K": [0.44, 0.44, 0.45, 0.57], "900 K": [0.47, 0.47, 0.49, 0.59]}, "seebeck_mass_in_electron_masses": {"300 K": [1.0, 1.0, 0.97, 1.2], "600 K": [0.95, 0.95, 0.92, 1.2], "900 K": [0.95, 0.95, 0.95, 1.2]}, "highest_power_factor_over_relaxation_time_1e10_W_per_m_K2_s": {"300 K": 9.8, "600 K": 23, "900 K": 47}, "doping_at_that_power_factor_per_cm3": {"300 K": 7e+19, "600 K": 1e+21, "900 K": 1e+21}, "seebeck_coefficient_at_that_power_factor_microvolt_per_K": {"300 K": -150, "600 K": -68, "900 K": -100}, "with_a_coefficient_of_at_least_100_microvolt_per_K": {"highest_power_factor_over_relaxation_time_1e10_W_per_m_K2_s": {"600 K": 22}, "doping_at_that_power_factor_per_cm3": {"600 K": 1e+20}, "seebeck_coefficient_at_that_power_factor_microvolt_per_K": {"600 K": -157}}, "gap_of_these_bands_eV": 1.1}, "structure": {"cell": {"a": 4.076, "c": 17.142}, "sites": [["Ga", "2g", 0, 0, 0.0708], ["Al", "2h", "1/3", "2/3", 0.4253], ["Te", "2g", 0, 0, 0.3513], ["Te", "2i", "2/3", "1/3", 0.144]], "relaxed_in": "r²SCAN+rVV10", "starting_structure": "a calculated one, made by putting other elements into a structure from the Materials Project or the Crystallography Open Database and relaxing it with the learned potential PET-OMat"}, "ground_state": {"method": "r²SCAN+rVV10", "program": "dft", "energy_above_hull_meV_per_atom": 14, "magnetic_order": "none"}, "notes_on_the_results": {"notes": ["The bands are r²SCAN's, corrected by a fit to HSE06's own levels at 43 k-points. Near the edges the fit misses a point that is left out of it by about 4 meV, on average.", "The bands have a gap of 1.10 eV, against a gap of 0.77 eV in r²SCAN with spin–orbit coupling.", "The sums count the calculated bands' states within 1.2 eV of the band edges, with BoltzTraP2's limit on the Fermi function's argument (fd._FD_XMAX) set to 60. For the second set, our script finds the mean squared velocity at each energy in bins of 0.005 meV, on up to eight randomly shifted k-meshes.", "BoltzTraP2 interpolated the bands from 214 k-points that symmetry leaves distinct, and misses further points near the edges by about 2 meV. The crystal's lattice planes lie up to 17.1 Å apart, so each k-point near a band edge was put on a line of 12 across the zone, at right angles to those planes. As a check, the sums were repeated with lines of half as many, and with a Fourier series that is smoother from one line to the next, each time with other random shifts. That changes the given tables of Seebeck coefficients and conductivities by 5% or less, with a coefficient's size taken as at least 86 μV/K and at most 500.", "At 900 K and light doping, the undoped crystal's own electrons and holes shrink the second set's values. Those values then hang on the gap.", "The undoped values hang on the gap, and the coefficient above all on the assumption that electrons and holes have the same relaxation time. At 600 and 900 K they hold only for a perfect crystal, since a real one's defects can outnumber so few carriers. At 300 K so few carriers cross the gap that they aren't given.", "The highest power factor is sought among the dopings of 10¹⁷ to 10²¹ per cm³ that give the coefficient the carriers' own sign, and leave the Fermi level within 0.5 eV of the gap. At 600 and 900 K it is still rising at one of those limits. At 600 K its coefficient is under 100 μV/K in size, so the carriers' own conduction of heat would leave a poor thermoelectric.", "The remaining notes are on the crystal's structure and ground state.", "The crystal lies 14 meV per atom above another structure of this formula, one from our own calculations in space group Cm."]}, "run_times": {"this_property": ["r²SCAN single point, 2 runs (8 atoms): 11 s (72 k-points) and 16 s (243 k-points) on 4 vCPUs (AMD EPYC).", "r²SCAN single point with band energies, 2 runs (8 atoms, 128 k-points): 17 s (bands at 18 k-points) and 32 s (bands at 79 k-points) on 4 vCPUs (AMD EPYC).", "r²SCAN+SOC single point with band energies, 4 runs (8 atoms, 98 k-points): from 11 s (bands at 7 k-points) to 28 s (bands at 68 k-points) on 16 vCPUs (AMD EPYC), summing to 73 s.", "r²SCAN+SOC single point with band energies (8 atoms, 98 k-points, bands at 4 k-points): 18 s on 4 vCPUs (AMD EPYC).", "Gaussian-process model of a hybrid's correction to the bands, 3 runs: 1 to 2 s each on 4 vCPUs (AMD EPYC), summing to 5 s.", "HSE06+SOC single point with band energies, 2 runs (8 atoms, 16 k-points, light settings): 3.7 min (bands at 17 k-points) and 4.8 min (bands at 22 k-points) on 16 vCPUs (AMD EPYC).", "r²SCAN+SOC single point with band energies (8 atoms, 98 k-points, bands at 117 k-points): 87 s on 16 vCPUs (Intel Xeon).", "BoltzTraP2, band interpolation and Boltzmann transport, 3 runs (8 atoms, 18 bands): from 42 s to 47 s (both of those: 214 irreducible k-points) on 4 vCPUs (AMD EPYC), summing to 2.2 min.", "Together these used 3.2 vCPU-hours."]}}